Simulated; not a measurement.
{"formula": "LiNbAs2O7", "space_group": "P1", "property": "point defect", "of": {"defect": "Cl on O's site", "site": ["O", "1a", 0.9639, 0.0148, 0.636]}, "method": {"name": "r²SCAN supercell at one k-point, searched from several starting structures in PBEsol, corrected for its size, and set against HSE06's band edges", "program": "VASP 6.6.1, with our DFT code for the band edges and the permittivity, and pydefect 0.10.1 for the correction"}, "notes": ["Only the nearest neighbours are listed, so longer bonds may be left out.", "The remaining notes are on the crystal's structure and ground state.", "In a wide-gap oxide of Ti, V, Nb, Ta, Mo or W, the gap in r²SCAN is typically 0 to 15% below the measured edge of absorption, by our tests."], "caution": "Some of these results are doubtful; see the notes after them.", "values": {"stable_charges": null, "transition_levels": null, "formation_energy_with_fermi_level_at_valence_band_top_eV": null, "formation_energy_with_fermi_level_in_mid_gap_eV": null}, "structure": {"cell": {"a": 5.055, "b": 5.184, "c": 6.157, "alpha": 109.6, "beta": 100.72, "gamma": 98.46}, "sites": [["Li", "1a", 0, 0, 0], ["Nb", "1a", 0.6222, 0.1454, 0.419], ["As", "1a", 0.1133, 0.7412, 0.5537], ["As", "1a", 0.466, 0.5383, 0.96], ["O", "1a", 0.2137, 0.705, 0.8228], ["O", "1a", 0.3211, 0.1767, 0.2532], ["O", "1a", 0.3975, 0.8043, 0.4601], ["O", "1a", 0.6309, 0.4143, 0.732], ["O", "1a", 0.7106, 0.8586, 0.133], ["O", "1a", 0.8906, 0.4387, 0.3637], ["O", "1a", 0.9639, 0.0148, 0.636]], "relaxed_in": "r²SCAN", "starting_structure": "a calculated one from the Alexandria database"}, "ground_state": {"method": "r²SCAN", "program": "our DFT code", "energy_above_hull_meV_per_atom": 50, "magnetic_order": "none"}, "notes_on_the_results": {"notes": ["Charges from +1 to −1 were calculated, in a supercell of 66 atoms whose images lie 10.1 Å apart. There, at one mean-value k-point, away from Γ, VASP relaxed 13 defect structures with PBEsol, and then, with r²SCAN, the best at each charge that the defect held. A relaxation stops, often at its first step in the second functional, once it is predicted to gain under 4 meV more in the first or 8 meV in the second, and that gain is counted. One that runs out of steps may have up to 50 meV left. The size correction (after Kumagai and Oba) uses a static permittivity of 9.3 to 15.9 by axis. Of three sites it is on the one that is lowest at a charge of +1, by 0.15 and 0.37 eV in PBEsol. Its other charges were started only there, and on another site its levels may differ. Of the seven sites that O has, only three were calculated.", "The band edges are HSE06's, by our DFT code, 4.3 eV apart. Aligned by the mean electrostatic potential, HSE06's valence-band top lies 0.52 eV below r²SCAN's, and its conduction-band bottom 0.46 eV above r²SCAN's, whose gap is 3.31 eV with the supercell's settings. Unless it is said below, a deep level stays put while those edges move, so its depth changes by that edge's shift.", "The defect's levels aren't settled, since at a charge of −1 the whole cell rearranged. Started from the same rearrangement, the perfect supercell gains nothing that matters in PBEsol, so the rearrangement is the defect's own, and reaches too far for this cell.", "The study goes on without counting those runs of the defect, so none of the numbers below is settled. As the Fermi level rises through the gap, the defect's charge goes from +1 to −1. (+1/−1) lies 2.25 eV above the valence-band top and 2.04 eV below the conduction-band bottom. It takes more than one electron at once (negative U), and there the charge 0 lies 0.42 eV higher. A missing state could only deepen the donor level.", "At a charge of +1, it has 1 As at 2.20 Å and 1 Li at 2.50 Å, where O had 1 As at 1.68 Å and 1 Li at 2.24 Å, and lies 0.3 Å off the site, and one Li atom has moved 0.8 Å away from the defect's site. At a charge of −1, it has 1 Li at 2.26 Å, 1 Nb at 2.72 Å and 1 O at 2.73 Å, where O had 1 As at 1.68 Å, 1 Li at 2.24 Å, 1 Nb at 2.31 Å and 1 O at 2.84 Å (of which 1 As is now 3.07 Å away), and lies 1.5 Å off the site, and one O atom has moved 1.0 Å away from the defect's site.", "Formation energy, not settled: 1.81 eV with the Fermi level in mid-gap (−0.34 eV at the valence-band top and −0.13 eV at the conduction-band bottom), under the conditions of growth that favour the defect most, with chemical potentials, counted from the elements at 0 K, of −1.20 eV for Cl and −1.45 eV for O, in equilibrium with Cl₂ gas at 1000 K and 1 bar, solid As₂O₃ from the Materials Project, solid NbO(AsO₄) from OQMD and solid Nb₉O₂₁(AsO₄) from the Materials Project. Where the energy is below zero, the defect would form until it had moved the Fermi level. These energies put the crystal 50 meV per atom above its competing phases of other formulas, so it is taken as level with them, which narrows the chemical potentials' range or fixes them.", "At a charge of 0 the defect can capture an electron from the conduction-band bottom, which frees 2.47 eV. Its luminescence isn't settled, since its levels aren't, so these numbers are only for information. The atoms then move, by 15.7 amu^½ Å in mass-weighted distance, and give 1.99 eV to phonons, so the emission peaks at 0.48 eV. Of that relaxation, 0.33 eV is the correction for the cell's size, mostly for the ions' polarisation beyond it. The motion and its forces are only those within the cell. By the forces that set off that motion, the phonons' mean energy is 36 meV, and so the Huang–Rhys factor is 56. That makes the band 0.63 eV wide at half its height in the cold, and 0.81 eV at 300 K. The two states' parabolas cross 0.03 eV up, which is the classical barrier to capture without light. Any error in HSE06's gap passes into these energies. This capture is at the level (0/−1), 1.82 eV above the valence-band top and 2.47 eV below the conduction-band bottom. That isn't among the levels above, since the state at a charge of 0 misses being stable by 0.42 eV where it comes nearest. In that state, with one unpaired electron and 59% of the atoms' spin on one As and three O, it has 1 Li at 2.36 Å, 1 Nb at 2.67 Å and 1 As at 2.70 Å, where O had 1 As at 1.68 Å, 1 Li at 2.24 Å and 1 Nb at 2.31 Å, and one As atom has moved 1.0 Å away from the defect's site.", "At a charge of −1 at least one starting structure didn't settle, or rearranged the whole cell, and is left out.", "These further numbers aren't settled. Another state at a charge of −1 isn't counted, since the whole cell rearranged. If it is counted, then by r²SCAN's own states, at +1, 0 and −1, (+1/−1) lies 2.06 eV below the conduction-band bottom."], "on_the_method": {"known_error": "Twenty donors' levels were 0.15 eV from measured ones on average, but the seven deeper than 0.1 eV were 0.4 off and the worst 1.4; formation energies were 0.5 eV off for Schottky and Frenkel pairs, nearly all in halides, and a like calculation of neutral oxygen vacancies was 0.8 eV off."}}, "run_times": {"this_property": ["Our DFT code, r²SCAN single point (11 atoms, 80 k-points): 26 s on 4 vCPUs (Intel Xeon).", "Our DFT code, HSE06 single point with band energies (11 atoms, 45 k-points, bands at 3 k-points): 55 s on 16 vCPUs (Intel Xeon).", "Our DFT code, r²SCAN single point with band energies (11 atoms, 140 k-points, bands at 4 k-points): 39 s on 4 vCPUs (Intel Xeon).", "Our DFT code, r²SCAN DFPT Γ-point phonons, permittivity and Born charges with their ground state (11 atoms, 80 k-points, further k-points of its own for the field's response): 47 s on 16 vCPUs (Intel Xeon).", "pydefect, finite-size charge corrections, 15 runs: 2 to 3 s each on 4 vCPUs, summing to 31 s.", "Its runs, timed or not, include those on the perfect crystal, and any on an element, but not those behind its hull of competing phases."]}}